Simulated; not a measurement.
{"formula": "SrNiCuGe2", "space_group": "I-4m2", "property": "relaxed structure and formation energy", "method": {"name": "r²SCAN", "program": "dft", "known_error": "On alloys and other crystals with few anions or none in our tests, it missed measured formation enthalpies by 0.05 eV per atom and volumes by 1.5% on average. Its competing phases and elements may have used any of our builds. Put on one zero, their energies agreed within 0.13 meV per atom in nine of ten, but about one magnetic run in fifty ended in another state."}, "notes": ["A learned potential took the relaxation's first steps, and DFT finished it. No distortion of lower symmetry was looked for, except any that an order of spins or orbitals brings, so the crystal may be unstable against one.", "The hull is built from a list of measured and predicted phases of these elements, in the same method. Most of those were relaxed by a learned potential and then loosely by DFT, which in a few left the potential's cell as it was.", "In our tests the cohesive energies of 22 transition metals missed by 0.4 eV per atom on average, and a compound carries its elements' errors in proportion.", "The states at the Fermi level are averaged over about 0.1 eV.", "The formation energy is relative to fcc Sr (ferromagnetic in r²SCAN, unlike the real metal; the moments lower that metal by about 8 meV per Sr atom), ferromagnetic fcc Ni, fcc Cu and diamond Ge.", "Our list of phases has no other structure of this formula, so none was compared."], "structure": {"cell": {"a": 4.213, "c": 10.16}, "sites": [["Sr", "2a", 0, 0, 0], ["Ni", "2c", 0, 0.5, 0.25], ["Cu", "2d", 0, 0.5, 0.75], ["Ge", "4e", 0, 0, 0.3652]], "relaxed_in": "r²SCAN", "before_relaxation": {"source": "a calculated one from the Open Quantum Materials Database", "space_group": "I-4m2", "cell": {"a": 4.25, "c": 10.234}, "sites": [["Sr", "2a", 0, 0, 0], ["Ni", "2c", 0, 0.5, 0.25], ["Cu", "2d", 0, 0.5, 0.75], ["Ge", "4e", 0, 0, 0.3666]]}}, "values": {"formation_energy_eV_per_atom": -0.44, "energy_above_hull_meV_per_atom": 24, "cohesive_energy_eV_per_atom": 4.06, "band_gap_eV": 0.0, "states_at_fermi_level_per_eV_per_atom": 0.53, "unenhanced_sommerfeld_coefficient_mJ_per_K2_per_mol_of_atoms": 1.25, "density_g_per_cm3": 6.54, "volume_Å3_per_atom": 18.04, "magnetic_order": "none", "dimensions_of_bonding": 3, "is_polar": false, "nearest_neighbours_Å": {"Cu–Ge": 2.41, "Ni–Ge": 2.41, "Sr–Ge": 3.28}, "neighbours": {"Sr": "8 Ge at 3.28 Å, 4 Ni at 3.30 Å and 4 Cu at 3.30 Å [2 more Ge at 3.71 Å]", "Ni": "4 Ge at 2.41 Å, 4 Cu at 2.98 Å and 4 Sr at 3.30 Å", "Cu": "4 Ge at 2.41 Å, 4 Ni at 2.98 Å and 4 Sr at 3.30 Å", "Ge": "2 Ni at 2.41 Å, 2 Cu at 2.41 Å, 1 Ge at 2.74 Å and 4 Sr at 3.28 Å [1 more Sr at 3.71 Å]"}, "lowest_mixture_of_other_formulas": [{"formula": "SrCu2Ge2", "space_group": "I4/mmm", "share_of_atoms": 0.4, "formation_energy_eV_per_atom": -0.403, "structure_is_from": "the Materials Project"}, {"formula": "SrNi5Ge3", "space_group": "Cmcm", "share_of_atoms": 0.36, "formation_energy_eV_per_atom": -0.428, "structure_is_from": "Alexandria"}, {"formula": "Sr2CuGe3", "space_group": "Fmmm", "share_of_atoms": 0.24, "formation_energy_eV_per_atom": -0.617, "structure_is_from": "Alexandria"}], "energy_above_that_mixture_meV_per_atom": 24}, "notes_on_the_results": {"notes": ["No lower state came from starting with parallel or opposed spins."]}, "run_times": {"relaxation_and_ground_state": ["The learned potential PET-OMat, first guess at the structure, which DFT may not use (5 atoms): 9 s on 4 vCPUs (AMD EPYC).", "r²SCAN single point, 11 runs: from 7 s (5 atoms, 432 k-points, light settings) to 34 s (10 atoms, 216 k-points, spin-polarised, light settings) on 4 vCPUs (AMD EPYC), summing to 2.6 min.", "r²SCAN single point (10 atoms, 256 k-points, spin-polarised, light settings): 21 s on 16 vCPUs (AMD EPYC).", "r²SCAN relaxation (5 atoms, 400 k-points, 4 steps): 15 s on 4 vCPUs (AMD EPYC).", "r²SCAN single point with band energies (5 atoms, 512 k-points, bands at 210 k-points): 19 s on 4 vCPUs (AMD EPYC).", "Together these used 19 vCPU-minutes."]}}